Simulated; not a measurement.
{"film": "Rh", "face": "Rh(111)", "precursor": "Rh(acac)(cod)", "co_reactants": ["H2O"], "abbreviations": {"Hacac": "acetylacetone (enol), C5H8O2", "acac": "acetylacetonate, C5H7O2", "cod": "1,5-cyclooctadiene, C8H12"}, "about": "A calculated cycle of thermal atomic layer deposition (ALD), in growth on one face of the film itself, so it says nothing of nucleation on another material. Its values are calculated, and use a measurement only where they say so. The precursor and the process may never have been tried, and volatility wasn't calculated. * marks an adsorbed species, (g) a gas and (s) a solid. Formulas show which atoms are joined, and no multiple bonds.", "caveat": "In rev-vdW-DF2's tests of this slab with Cl, CO and an adatom, a finer k-mesh than the energies' moved an energy of adsorption by up to 0.01 eV (0.6%), a wider cell (where the site was the same) by 0.04 eV (2.1%), and more held layers by 0.06 eV (3.0%), where the percentages are of those energies' mean size. The clean slab has no moment in rev-vdW-DF2, but r²SCAN+rVV10 has a magnetic state that is 3 meV an atom lower, which isn't used.", "series": ["Thermal ALD on Rh(111) with H2O, in which the metal's precursor changes", "Thermal ALD on Rh(111) from Rh(acac)(cod), in which the co-reactant changes", "Thermal ALD from Rh(acac)(cod) and H2O, in which the film or its face changes"], "conditions": "Rh(acac)(cod) at 10 Pa for 2 s, then H2O at 100 Pa for 10 s, each followed by 5 s in vacuum.", "method": {"slab": "The slab was cut from the crystal at rev-vdW-DF2's lattice (a = 3.811 Å), and is 6.6 Å thick, with its lowest 50% of atoms held.", "dft": "Plane-wave PAW DFT in our DFT code. Each adsorbed fragment and each step was calculated alone on a slab about 11 to 14 Å wide. Learned potentials proposed poses and paths, and rev-vdW-DF2 gave the structures and the adsorbates' harmonic vibrations. r²SCAN+rVV10, optB88-vdW and RPBE are single points on those. optB88-vdW is close kin to rev-vdW-DF2, so their agreement shows little. RPBE has no dispersion, and can leave a molecule unbound on those structures, which acts as a false barrier to its landing, so its kinetics means little for bulky precursors.", "network": "The steps were listed by rule: the loss of each ligand, the scissions of small fragments, chosen transfers of H and of ligands, and the ways to volatile products. A step outside that list may be faster. A metal complex or silane that any of our cycles doses is taken only in the pose in which it lands, even where a step makes it on the face. Some have a form that is lower by 0.2 to about 2 eV, so such a step can be far too slow. A larger ligand breaks down only by the one or two routes that a rough search with the learned potential PET-MAD found easiest, and takes H in one order. That choice matters: for one Ru precursor, adding other cycles' carbon fragments cut the growth 7 to 600 times, and the precursor's own deposition thousands of times.", "rates": "Harmonic transition-state theory, on the adsorbates' own modes less a saddle's lowest, with those under 50 cm⁻¹ raised to that, and ideal gases with their full entropy. There's no tunnelling, and equivalent paths count once. Diffusion and a molecule's landing in its adsorbed state are assumed to have no barrier. An atom joins or leaves a solid, with no barrier, as a bare adatom. On a flat face a lone one usually lies well above the solid, so the last ligand may leave more easily at a real step or island. A metal atom can also do so with one of the face's O, as at a kink, and in a further run with one halogen. Either can give etching, which may or may not be real. Where DFT's layers of a compound film's own elements, or of Al or Zn, gather into islands, atoms also pass straight between those and the solids, which can speed etching as well as growth, though a step's values are a lone adatom's. Other atoms first have to leave theirs.", "simulation": "Our own mean-field rate equations, with 15 sites a nm² and nothing fitted to measurements, ran from the clean face for up to 100 cycles. Residues can go on building up for thousands, so even a growth that isn't marked as still changing may later fall, or stop. By-products never return, one with a metal, Si or B but no C or H leaves no faster than its vapour pressure in that functional allows (where it isn't also a reactant, and the calculated solids and 100 Pa of O2 can make it up; RPBE's is often many powers of ten above the others', and can give false etching), and the face keeps its structure. In a cycle, residues stay on top and block the face, and a solid that their chemical potentials favour is only noted. The precursor was also run by itself, on the steps that all its cycles on this face share, and once more with its metal's carbides, nitrides, oxides and phosphides free to grow and one atomic layer of the film within reach. Any carbon of its own can also become graphite, with no barrier, in a third such run, and in no other. In those three its own O, and its N except on a nitride, are crowded as its other fragments are. No other solid has a surface of its own, so the model can miss the growth of an oxide that ends a real window. The cycles ended sooner only where they repeated exactly, or were very slow to integrate. Any others are marked as still changing if their deposit varied by over 5% plus 0.005 atoms a nm² in the last 30, unless they swing. A swing's mean can depend on the time steps. Bare foreign adatoms that are under 1e-20 a site name no solid, unless the face also holds islands of them, or bare carbon chains.", "crowding": "A fragment's binding weakens as in DFT's layers of it, or of one with the same two or more atoms other than H, and steeply beyond the densest, which a small cell can make too sharp for a large ligand. Any other, and NH3, is raised by the layer's spreading pressure times its van der Waals footprint, and if it's volatile by at most its binding. Any attraction in DFT's layers is left out, unless single atoms gather into islands. A gas with a calculated vapour pressure counts as volatile above 1e-4 Pa, a sharp switch that can itself start or stop the growth. Only this cycle's own layers lend their curves, so another cycle on this face may crowd the same fragment differently. A molecule that may lie on top of the layer takes almost no room, so one that evaporates slowly can pile up past a layer. A metal complex's saddle is raised as its reactants are, and any other by the mean of its two sides. There are no hydrogen bonds between unlike species, so NH3 and H2O are hindered too much. In 5678 of our rev-vdW-DF2 calculations of a fragment or a saddle in a layer of another, made after this rule was chosen, the mean rise was 0.52 eV, and 0.80 eV by this rule, whose mean error was 0.50 eV (77% of the rises' mean size). 40% of those layers were of O, CO, Cl or F, and 75% on pure metals. A full layer can jam, since a step's products need their whole size in it, which can give a false lack of growth. Growth can be very sensitive to those sizes: making one residue 7% smaller cut one cycle's a hundredfold, and giving fragments that differ only in H their own sizes, in place of one, moved some onsets by over 200 K, in several functionals alike. The model also assumes that H crowds only H, that bare metal atoms crowd only each other, that a co-reactant's own O, N, halogen, Si, B, Al or Zn species crowd only each other (but for O beside a halide or oxide precursor), and that all the rest crowd each other. In DFT's layers those groups do crowd each other. The assumption stands in for a real layer's defects and for reactions on top of it, so the groups' amounts can add up to more than a real face holds. One further run has a single group. Where a layer was calculated in two cells, and its lone fragment binds more strongly in the wider one than in the narrower, that gain counts as part of the crowding here, also for the fragments that take its curve, and so isn't in the printed steps."}, "checks_against_measurements": ["This model missed our pass mark against published processes (70% of each outcome right, and temperatures within 50 K, better than guessing their median and 75% in order). So did an earlier version, whose cases guided its changes. It ran at its own doses, on flat faces, and is fitted to no case, but wasn't built blind to any. Growth counted, self-limited or not, at any temperature that the paper tried, unless one foreign solid stayed favoured. The figures are rev-vdW-DF2's. Its new cases are too few for a pass. Of 6 processes that grew the metal, it grew it in 3, but all of those are just old cases with one more dose. In 6 that grew an oxide or a nitride, it grew no metal, but nothing else either. For 7 precursors, its temperatures of decomposition were a mean 219 K from the published ones (42% of the absolute temperature; +162 K with its sign), or 120 K (23%; +40 K) if their carbon can become graphite, against 85 K for guessing their median. Many of the published ones are only upper bounds, and one is disputed. On the old cases, which are no test of the changes, it grew the metal in 19 of the 24 that did (RPBE in 4, and rev-vdW-DF2 in 2 if every adsorbate crowds every other), and wrongly in 3 of the 11 that didn't. It was off by 78 K (16%; +58 K) in 18 lowest reported temperatures of growth, against 47 K for guessing, and by 267 K (50%; +255 K) in 8 of decomposition, or 126 K (24%; +37 K) with graphite, against 86 K. Temperatures outside 50 to 650 °C count as those ends, and without graphite 9 of the 15 precursors didn't decompose below 650 °C. Most of the processes that grew the metal burn the ligands of Ru, Rh or Ir, and none confirms the model's growth from a chloride, or of a silicide or an aluminide.", "Against the tabulated enthalpies of 26 whole reactions of 12 precursors (halides, carbonyls and RuO₄), for each molecule of precursor, the mean absolute error was 1.57 eV (47% of the mean size) in rev-vdW-DF2, 1.59 (47%) in r²SCAN+rVV10, 1.94 (57%) in optB88-vdW and 1.76 (52%) in RPBE. Every one was too far uphill in every method, so the methods' spread doesn't show this error. VASP repeated three of them in all but RPBE, and was a further 0.05 to 0.36 eV uphill (2% to 13% of the error). In rev-vdW-DF2, 93 differences between them of over 0.3 eV (5.1 on average) were 15% off, and 95% had the right sign. So rev-vdW-DF2 missed our pass mark (0.5 eV and 15%). For 3 that burn two precursors' ligands, the mean absolute error was 5.53 eV (8.9% of the mean size) in rev-vdW-DF2, 4.46 (7.1%) in r²SCAN+rVV10, 5.67 (9.1%) in optB88-vdW and 4.88 (7.8%) in RPBE. So rev-vdW-DF2 missed our pass mark (the same).", "Against 15 barriers of small molecules on Ru, Rh, Ir and NiAl, derived from measurements (three are those of functionals that match molecular beams, one of them RPBE), the mean absolute error was 0.41 eV (46% of the mean size) in rev-vdW-DF2, 0.50 (55%) in r²SCAN+rVV10, 0.35 (39%) in optB88-vdW and 0.16 (18%) in RPBE. On average rev-vdW-DF2 put the 7 from the gas 0.56 eV (77%) too low, the 5 splittings on the surface 0.29 eV (31%) too low and the 3 recombinations 0.28 eV (22%) too high. In rev-vdW-DF2, 29 differences between them of over 0.2 eV (0.87 on average) were 58% off, and 86% had the right sign. So rev-vdW-DF2 missed our pass mark (0.2 eV and 25%, with differences under 50% off and 85% right in sign). RPBE met it. Trends between faces are barely tested. No measured case had a halogen, a precursor or a large ligand, or was on Mo or a silicide.", "Against 9 binding energies of H, O and small molecules on Ru, Rh and Ir, derived from measurements, the mean absolute error was 0.33 eV (29% of the mean size) in rev-vdW-DF2, 0.49 (43%) in r²SCAN+rVV10, 0.33 (29%) in optB88-vdW and 0.29 (25%) in RPBE. In rev-vdW-DF2, all of them were too strong. RPBE's error is mostly that of NH₃ and two alkanes, which it binds too weakly or not at all. In rev-vdW-DF2, 7 differences between them of over 0.2 eV (0.61 on average) were 25% off, and 100% had the right sign. So rev-vdW-DF2 missed our pass mark (0.2 eV and 25%, with differences under 50% off and 85% right in sign). Trends between faces are barely tested. No measured case had a halogen, a precursor or a large ligand, or was on Mo or a compound."], "this_network": {"fragments": 84, "steps": {"with a saddle": 112, "with an estimated top": 3}, "layers": 12}, "how_steps_are_given": "Each functional's list is the reaction energy and the barrier (electronic, in eV), and log10 of the rate constant per second at 200, 300 and 400 °C. All are for the bare face, and count from reactants that lie apart, so crowding changes them. A rate is the constant times each reactant's coverage, and a landing's is for one site at its dose's pressure. The bonds and the prefactor are rev-vdW-DF2's, and the prefactor goes with the electronic barrier at 300 °C. The lists of fastest steps rank only scissions, chosen transfers and desorption, and not additions or most other reverse steps, which may be faster.", "cycle": {"simulation": "rev-vdW-DF2's at 375 °C", "outcome": "self-limited growth", "its last cycle's balance for each Rh atom, to two figures, without traces but with side reactions, which an endless supply of gas can make huge": "Rh(acac)(cod)(g) + 24 H2O(g) → Rh(s) + 13 CO2(g) + 0.36 CO(g) + 33 H2(g)", "route": "One closed route along that cycle's net flows, for one unit of Rh. Others run beside it, so its net reaction needn't be the balance.", "net": {"reaction": "Rh(acac)(cod)(g) + 24 H2O(g) → Rh(s) + 13 CO2(g) + 67/2 H2(g)", "electronic energy, and free energy at 200, 300 and 400 °C with each gas at 1 bar, in eV": {"rev-vdW-DF2": [12.24, -5.2, -7.57, -10.04], "r²SCAN+rVV10": [15.06, -2.37, -4.74, -7.21], "optB88-vdW": [11.0, -6.43, -8.81, -11.27], "RPBE": [10.58, -6.85, -9.23, -11.69]}, "agreement": "The functionals agree on the sign at 300 °C, where they differ by up to 4.49 eV, or 59% of its mean size.", "by_other_methods": {"about": "Enthalpy at 298 K, partly from measurement. The gases and the solid's free atoms are in each method, in Gaussians, with rev-vdW-DF2's vibrations. The atoms condense by their elements' measured enthalpies of sublimation (CRC Handbook, 2000), and a compound forms from its elements in rev-vdW-DF2. It has no spin–orbit coupling, whose lowering of a heavy atom would put deposition further downhill. No rate or simulation uses it. Against the tabulated enthalpies of 12 reductions of gaseous halides and oxides by H₂, the mean absolute error was 0.46 eV (20% of the mean size) in ωB97M-V, 0.55 (23%) in ωB97M(2) and 0.35 (15%) in CCSD(T). So ωB97M-V missed our pass mark (0.5 eV and 15%). On the 26 reactions by which the slabs' methods were checked, the mean absolute error was 0.72 eV (21% of the mean size) in ωB97M-V, 0.85 (25%) in ωB97M(2) and 0.32 (9.4%) in CCSD(T). On the 3 that burn ligands, the mean absolute error was 1.68 eV (2.7% of the mean size) in ωB97M-V, 1.68 (2.7%) in ωB97M(2) and 0.32 (2.1%) in CCSD(T) (on the 1 that gave a value). No scored case had Rh or Ir.", "enthalpy_at_25_°C_eV": {"CCSD(T)": 10.75, "ωB97M-V": 10.51, "ωB97M(2)": 10.04}}}, "doses": [{"dose": "Rh(acac)(cod)", "sum": "Rh(acac)(cod)(g) + 2 O* → Rh(s) + CCHCHCHC* + 3/2 CCHCHC* + 2 CO2(g) + 13/2 H2(g)", "steps": [{"step": "Rh(acac)(cod)(g) → Rh(acac)(cod)*", "rev-vdW-DF2": [-2.69, 0.0, 3.7, 3.6, 3.6], "r²SCAN+rVV10": [-3.38, 0.0, 3.7, 3.6, 3.6], "optB88-vdW": [-2.74, 0.0, 3.7, 3.6, 3.6], "RPBE": [0.5, 0.5, -8.7, -7.8, -7.1]}, {"step": "Rh(acac)(cod)* → Rh(cod)* + acac*", "rev-vdW-DF2": [0.01, 0.35, 10.0, 10.7, 11.2], "r²SCAN+rVV10": [0.12, 0.48, 8.7, 9.6, 10.3], "optB88-vdW": [0.04, 0.36, 9.9, 10.6, 11.1], "RPBE": [-0.37, 0.08, 12.9, 13.1, 13.1], "bonds_at_the_saddle": "Rh–O 3.06 Å", "log10_prefactor": 13.8}, {"step": "Rh(cod)* → Rh(cyclo[CH2CH2CHCHCH2CHCHCH])* + H*", "rev-vdW-DF2": [0.12, 0.98, 3.3, 4.9, 6.0], "r²SCAN+rVV10": [0.09, 0.9, 4.1, 5.5, 6.6], "optB88-vdW": [0.18, 1.06, 2.4, 4.2, 5.4], "RPBE": [0.2, 1.36, -0.8, 1.5, 3.2], "bonds_at_the_saddle": "C–H 1.18 Å", "log10_prefactor": 13.5}, {"step": "Rh(cyclo[CH2CH2CHCHCH2CHCHCH])* → Rh* + cyclo[CH2CH2CHCHCH2CHCHCH]*", "note": "Its top is the highest of several saddles.", "rev-vdW-DF2": [0.19, 1.14, 1.4, 3.3, 4.5], "r²SCAN+rVV10": [-0.02, 1.01, 2.8, 4.4, 5.5], "optB88-vdW": [0.3, 1.21, 0.6, 2.6, 4.0], "RPBE": [1.02, 1.96, -7.3, -4.0, -1.6], "bonds_at_the_saddle": "Rh–C 2.02 Å", "log10_prefactor": 13.3}, {"step": "cyclo[CH2CH2CHCHCH2CHCHCH]* → cyclo[CH2CHCHCHCH2CHCHCH]* + H*", "rev-vdW-DF2": [-0.43, 0.4, 9.9, 10.5, 10.9], "r²SCAN+rVV10": [-0.5, 0.38, 10.1, 10.6, 11.0], "optB88-vdW": [-0.34, 0.5, 8.9, 9.6, 10.2], "RPBE": [-0.25, 0.55, 8.4, 9.2, 9.8], "bonds_at_the_saddle": "C–H 1.48 Å", "log10_prefactor": 14.0}, {"step": "cyclo[CH2CHCHCHCH2CHCHCH]* → cyclo[CCHCH2CHCHCHCH2CH]* + H*", "rev-vdW-DF2": [0.06, 0.55, 8.6, 9.4, 10.0], "r²SCAN+rVV10": [0.03, 0.55, 8.5, 9.3, 9.9], "optB88-vdW": [0.13, 0.62, 7.8, 8.7, 9.4], "RPBE": [0.11, 0.61, 7.9, 8.8, 9.5], "bonds_at_the_saddle": "C–H 1.62 Å", "log10_prefactor": 14.2}, {"step": "cyclo[CCHCH2CHCHCHCH2CH]* → cyclo[CCCH2CHCHCHCH2CH]* + H*", "rev-vdW-DF2": [-0.12, 0.45, 9.4, 10.1, 10.5], "r²SCAN+rVV10": [-0.14, 0.46, 9.3, 10.0, 10.4], "optB88-vdW": [-0.06, 0.51, 8.8, 9.5, 10.1], "RPBE": [-0.08, 0.5, 8.9, 9.6, 10.1], "bonds_at_the_saddle": "C–H 1.57 Å", "log10_prefactor": 14.0}, {"step": "cyclo[CCCH2CHCHCHCH2CH]* → cyclo[CCCH2CHCHCCH2CH]* + H*", "rev-vdW-DF2": [-0.08, 0.58, 8.2, 9.0, 9.6], "r²SCAN+rVV10": [-0.11, 0.59, 8.0, 8.9, 9.5], "optB88-vdW": [0.08, 0.73, 6.6, 7.7, 8.5], "RPBE": [0.13, 0.79, 6.0, 7.2, 8.1], "bonds_at_the_saddle": "C–H 1.52 Å", "log10_prefactor": 14.1}, {"step": "cyclo[CCCH2CHCHCCH2CH]* → cyclo[CCCH2CHCHCCHCH]* + H*", "rev-vdW-DF2": [-0.29, 0.53, 9.0, 9.7, 10.3], "r²SCAN+rVV10": [-0.36, 0.49, 9.4, 10.1, 10.6], "optB88-vdW": [-0.18, 0.66, 7.6, 8.6, 9.3], "RPBE": [-0.19, 0.64, 7.9, 8.8, 9.5], "bonds_at_the_saddle": "C–H 1.49 Å", "log10_prefactor": 14.4}, {"step": "cyclo[CCCH2CHCHCCHCH]* → cyclo[CCCHCHCCHCHCH]* + H*", "rev-vdW-DF2": [-0.32, 0.69, 7.0, 8.1, 8.8], "r²SCAN+rVV10": [-0.42, 0.64, 7.4, 8.4, 9.2], "optB88-vdW": [-0.28, 0.76, 6.1, 7.4, 8.3], "RPBE": [-0.28, 0.75, 6.2, 7.5, 8.3], "bonds_at_the_saddle": "C–H 1.48 Å", "log10_prefactor": 14.1}, {"step": "cyclo[CCCHCHCCHCHCH]* → CCHCHCHCCHCHC*", "rev-vdW-DF2": [-0.56, 0.98, 3.1, 4.8, 6.1], "r²SCAN+rVV10": [-0.74, 0.96, 3.2, 4.9, 6.2], "optB88-vdW": [-0.52, 1.02, 2.5, 4.4, 5.7], "RPBE": [-0.53, 1.0, 2.8, 4.6, 5.9], "bonds_at_the_saddle": "C–C 1.95 Å", "log10_prefactor": 13.4}, {"step": "acac* → CH3C(O)CHC(CH2)O* + H*", "rev-vdW-DF2": [-0.29, 0.39, 10.5, 11.1, 11.4], "r²SCAN+rVV10": [-0.41, 0.32, 11.2, 11.6, 11.9], "optB88-vdW": [-0.25, 0.46, 9.8, 10.4, 10.9], "RPBE": [-0.26, 0.43, 10.1, 10.7, 11.2], "bonds_at_the_saddle": "C–H 1.42 Å", "log10_prefactor": 14.5}, {"step": "CH3C(O)CHC(CH2)O* → CH2C(O)CHC(CH2)O* + H*", "rev-vdW-DF2": [-0.4, 0.26, 10.7, 10.9, 11.1], "r²SCAN+rVV10": [-0.52, 0.2, 11.3, 11.4, 11.6], "optB88-vdW": [-0.29, 0.39, 9.3, 9.8, 10.2], "RPBE": [-0.12, 0.52, 7.9, 8.7, 9.2], "bonds_at_the_saddle": "C–H 1.44 Å", "log10_prefactor": 13.2}, {"step": "CH2C(O)CHC(CH2)O* → CH2C(O)CHC(CH)O* + H*", "rev-vdW-DF2": [0.54, 1.13, 3.2, 5.1, 6.4], "r²SCAN+rVV10": [0.63, 1.24, 2.0, 4.1, 5.5], "optB88-vdW": [0.62, 1.2, 2.4, 4.4, 5.8], "RPBE": [0.38, 0.99, 4.7, 6.3, 7.4], "bonds_at_the_saddle": "C–H 1.58 Å", "log10_prefactor": 15.0}, {"step": "CH2C(O)CHC(CH)O* → CH2C(O)CHCO* + CH*", "rev-vdW-DF2": [-0.68, 0.52, 7.8, 8.7, 9.4], "r²SCAN+rVV10": [-0.86, 0.52, 7.8, 8.7, 9.4], "optB88-vdW": [-0.59, 0.6, 7.0, 8.1, 8.8], "RPBE": [-0.45, 0.65, 6.4, 7.6, 8.4], "bonds_at_the_saddle": "C–C 1.82 Å", "log10_prefactor": 13.3}, {"step": "CCHCHCHCCHCHC* → CCHCHCHC* + CHCHC*", "rev-vdW-DF2": [0.22, 1.32, 0.3, 2.7, 4.4], "r²SCAN+rVV10": [0.16, 1.37, -0.3, 2.2, 4.0], "optB88-vdW": [0.2, 1.28, 0.7, 3.0, 4.7], "RPBE": [0.06, 1.23, 1.3, 3.5, 5.1], "bonds_at_the_saddle": "C–C 2.01 Å", "log10_prefactor": 14.3}, {"step": "CH2C(O)CHCO* → CH2C(CH)O* + CO*", "rev-vdW-DF2": [-0.26, 0.82, 5.4, 6.9, 7.9], "r²SCAN+rVV10": [-0.28, 0.91, 4.4, 6.1, 7.3], "optB88-vdW": [-0.23, 0.81, 5.5, 7.0, 8.0], "RPBE": [-0.44, 0.6, 7.7, 8.8, 9.6], "bonds_at_the_saddle": "C–C 1.83 Å", "log10_prefactor": 14.1}, {"step": "CH2C(CH)O* → CH2C(C)O* + H*", "rev-vdW-DF2": [-0.1, 0.45, 10.3, 10.9, 11.4], "r²SCAN+rVV10": [-0.17, 0.56, 9.1, 10.0, 10.6], "optB88-vdW": [-0.02, 0.47, 10.1, 10.8, 11.3], "RPBE": [-0.04, 0.23, 12.6, 12.9, 13.1], "bonds_at_the_saddle": "C–H 1.55 Å", "log10_prefactor": 14.9}, {"step": "CH2C(C)O* → CH2CO* + C*", "rev-vdW-DF2": [-0.29, 0.55, 8.4, 9.3, 10.0], "r²SCAN+rVV10": [-0.39, 0.65, 7.3, 8.5, 9.3], "optB88-vdW": [-0.27, 0.54, 8.5, 9.4, 10.1], "RPBE": [-0.27, 0.39, 10.1, 10.8, 11.2], "bonds_at_the_saddle": "C–C 1.99 Å", "log10_prefactor": 14.2}, {"step": "CH2CO* → CHCO* + H*", "rev-vdW-DF2": [-0.17, 0.5, 9.6, 10.3, 10.8], "r²SCAN+rVV10": [-0.14, 0.56, 8.9, 9.7, 10.3], "optB88-vdW": [-0.12, 0.55, 9.0, 9.8, 10.4], "RPBE": [-0.26, 0.4, 10.6, 11.2, 11.6], "bonds_at_the_saddle": "C–H 1.54 Å", "log10_prefactor": 14.7}, {"step": "CHCO* → CO* + CH*", "rev-vdW-DF2": [-1.19, 0.24, 11.0, 11.4, 11.7], "r²SCAN+rVV10": [-1.33, 0.2, 11.4, 11.8, 12.0], "optB88-vdW": [-1.13, 0.32, 10.1, 10.7, 11.0], "RPBE": [-1.11, 0.31, 10.2, 10.8, 11.1], "bonds_at_the_saddle": "C–C 1.59 Å", "log10_prefactor": 13.5}, {"step": "CO* + O* → CO2*", "times": "2", "rev-vdW-DF2": [0.95, 1.43, -2.1, 0.6, 2.5], "r²SCAN+rVV10": [1.12, 1.54, -3.2, -0.3, 1.7], "optB88-vdW": [0.86, 1.39, -1.6, 1.0, 2.9], "RPBE": [0.38, 1.36, -1.2, 1.3, 3.1], "bonds_at_the_saddle": "O–C 1.78 Å", "log10_prefactor": 13.2}, {"step": "CO2* → CO2(g)", "times": "2", "rev-vdW-DF2": [0.17, 0.17, 12.3, 12.4, 12.5], "r²SCAN+rVV10": [0.27, 0.27, 11.3, 11.6, 11.8], "optB88-vdW": [0.23, 0.23, 11.7, 11.9, 12.1], "RPBE": [-0.11, 0.0, 13.0, 13.1, 13.1], "log10_prefactor": 14.0}, {"step": "2 CH* → C2H2*", "times": "1/2", "rev-vdW-DF2": [0.46, 1.14, 0.6, 2.8, 4.3], "r²SCAN+rVV10": [0.57, 1.21, -0.1, 2.1, 3.7], "optB88-vdW": [0.4, 1.13, 0.7, 2.9, 4.4], "RPBE": [0.4, 1.13, 0.8, 2.9, 4.4], "bonds_at_the_saddle": "C–C 2.31 Å", "log10_prefactor": 12.8}, {"step": "C2H2* → CHC* + H*", "times": "1/2", "rev-vdW-DF2": [0.27, 0.97, 4.6, 6.2, 7.3], "r²SCAN+rVV10": [0.17, 0.93, 5.1, 6.6, 7.7], "optB88-vdW": [0.4, 1.09, 3.3, 5.1, 6.4], "RPBE": [0.39, 1.09, 3.3, 5.1, 6.4], "bonds_at_the_saddle": "C–H 1.61 Å", "log10_prefactor": 14.7}, {"step": "CHC* + CH* → CHCHC*", "times": "1/2", "rev-vdW-DF2": [0.07, 1.21, 0.1, 2.3, 3.9], "r²SCAN+rVV10": [0.16, 1.35, -1.4, 1.2, 2.9], "optB88-vdW": [0.0, 1.17, 0.5, 2.7, 4.2], "RPBE": [0.01, 1.19, 0.3, 2.5, 4.1], "bonds_at_the_saddle": "C–C 2.00 Å", "log10_prefactor": 13.0}, {"step": "CHCHC* + CH* → CHCHCHC*", "times": "1/2", "rev-vdW-DF2": [0.0, 0.92, 3.0, 4.7, 5.9], "r²SCAN+rVV10": [0.09, 1.05, 1.6, 3.6, 5.0], "optB88-vdW": [0.0, 0.94, 2.7, 4.5, 5.7], "RPBE": [0.01, 0.95, 2.7, 4.5, 5.7], "bonds_at_the_saddle": "C–C 1.94 Å", "log10_prefactor": 12.8}, {"step": "CHCHCHC* → CCHCHC* + H*", "times": "1/2", "rev-vdW-DF2": [-0.25, 0.33, 10.8, 11.2, 11.5], "r²SCAN+rVV10": [-0.31, 0.3, 11.0, 11.4, 11.7], "optB88-vdW": [-0.21, 0.38, 10.2, 10.7, 11.1], "RPBE": [-0.23, 0.36, 10.4, 10.9, 11.3], "bonds_at_the_saddle": "C–H 1.57 Å", "log10_prefactor": 14.1}, {"step": "CHCHC* + C* → CCHCHC*", "rev-vdW-DF2": [-0.54, 0.99, 2.3, 4.2, 5.5], "r²SCAN+rVV10": [-0.39, 1.15, 0.7, 2.8, 4.3], "optB88-vdW": [-0.56, 1.0, 2.2, 4.1, 5.4], "RPBE": [-0.59, 0.99, 2.4, 4.2, 5.5], "bonds_at_the_saddle": "C–C 2.08 Å", "log10_prefactor": 12.9}, {"step": "2 H* → H2*, with no saddle by assumption", "times": "13/2", "note": "Many starts of H2* fell apart as they relaxed on the learned potential PET-MAD, so the simulation lets it split and rejoin with no saddle, beside any path that has one. DFT didn't test that.", "reaction_energy_eV": {"rev-vdW-DF2": 0.57, "r²SCAN+rVV10": 0.62, "optB88-vdW": 0.53, "RPBE": 0.53}}, {"step": "H2* → H2(g)", "times": "13/2", "rev-vdW-DF2": [0.47, 0.47, 9.4, 10.2, 10.7], "r²SCAN+rVV10": [0.65, 0.65, 7.4, 8.6, 9.3], "optB88-vdW": [0.39, 0.39, 10.3, 10.9, 11.3], "RPBE": [0.22, 0.22, 12.0, 12.3, 12.6], "log10_prefactor": 14.3}, {"step": "Rh* → Rh(s)", "reaction_energy_eV": {"rev-vdW-DF2": -1.55, "r²SCAN+rVV10": -1.62, "optB88-vdW": -1.47, "RPBE": -1.36}}]}, {"dose": "H2O", "sum": "CCHCHCHC* + 3/2 CCHCHC* + 24 H2O(g) → 11 CO2(g) + 27 H2(g) + 2 O*", "steps": [{"step": "CCHCHCHC* → CHCHCHC* + C*", "rev-vdW-DF2": [0.58, 1.68, -4.7, -1.6, 0.5], "r²SCAN+rVV10": [0.44, 1.68, -4.7, -1.7, 0.5], "optB88-vdW": [0.71, 1.69, -4.8, -1.8, 0.4], "RPBE": [0.76, 1.72, -5.2, -2.0, 0.2], "bonds_at_the_saddle": "C–C 2.31 Å", "log10_prefactor": 13.1}, {"step": "CHCHCHC* → CCHCHC* + H*", "values": "as above"}, {"step": "CCHCHC* → CHCHC* + C*", "times": "5/2", "rev-vdW-DF2": [0.54, 1.53, -2.7, 0.0, 2.0], "r²SCAN+rVV10": [0.39, 1.54, -2.8, 0.0, 1.9], "optB88-vdW": [0.56, 1.56, -3.1, -0.3, 1.7], "RPBE": [0.59, 1.58, -3.3, -0.4, 1.6], "bonds_at_the_saddle": "C–C 2.08 Å", "log10_prefactor": 13.5}, {"step": "CHCHC* → CHC* + CH*", "times": "5/2", "rev-vdW-DF2": [-0.07, 1.14, 2.0, 4.1, 5.5], "r²SCAN+rVV10": [-0.16, 1.19, 1.5, 3.6, 5.1], "optB88-vdW": [0.0, 1.17, 1.7, 3.8, 5.2], "RPBE": [-0.01, 1.18, 1.6, 3.7, 5.2], "bonds_at_the_saddle": "C–C 2.00 Å", "log10_prefactor": 14.1}, {"step": "H2O(g) → H2O*", "times": "24", "rev-vdW-DF2": [-0.5, 0.0, 5.3, 5.2, 5.2], "r²SCAN+rVV10": [-0.64, 0.0, 5.3, 5.2, 5.2], "optB88-vdW": [-0.51, 0.0, 5.3, 5.2, 5.2], "RPBE": [-0.08, 0.0, 3.7, 3.8, 3.9]}, {"step": "CHC* → CH* + C*", "times": "5/2", "rev-vdW-DF2": [-0.45, 0.87, 3.6, 5.2, 6.3], "r²SCAN+rVV10": [-0.57, 0.85, 3.9, 5.4, 6.5], "optB88-vdW": [-0.45, 0.86, 3.7, 5.2, 6.3], "RPBE": [-0.42, 0.87, 3.6, 5.1, 6.3], "bonds_at_the_saddle": "C–C 2.29 Å", "log10_prefactor": 12.8}, {"step": "CH* → C* + H*", "times": "5", "rev-vdW-DF2": [0.28, 1.03, 3.5, 5.2, 6.4], "r²SCAN+rVV10": [0.17, 0.98, 3.9, 5.6, 6.8], "optB88-vdW": [0.35, 1.09, 2.8, 4.6, 5.9], "RPBE": [0.37, 1.1, 2.7, 4.5, 5.9], "bonds_at_the_saddle": "C–H 1.61 Å", "log10_prefactor": 14.2}, {"step": "2 H* → H2*, with no saddle by assumption", "times": "27", "values": "as above"}, {"step": "H2* → H2(g)", "times": "27", "values": "as above"}, {"step": "CO2* → CO2(g)", "times": "11", "values": "as above"}, {"step": "H2O* + O* → 2 OH*", "times": "24", "rev-vdW-DF2": [0.26, 0.37, 8.8, 9.2, 9.6], "r²SCAN+rVV10": [0.11, 0.37, 8.7, 9.2, 9.5], "optB88-vdW": [0.26, 0.38, 8.7, 9.2, 9.5], "RPBE": [0.53, 0.53, 6.8, 7.7, 8.5], "bonds_at_the_saddle": "O–H 1.32 Å, H–O 1.14 Å", "log10_prefactor": 12.5}, {"step": "OH* → H* + O*", "times": "48", "rev-vdW-DF2": [-0.29, 1.0, 4.3, 5.8, 6.9], "r²SCAN+rVV10": [-0.29, 1.11, 3.1, 4.8, 6.1], "optB88-vdW": [-0.25, 1.05, 3.8, 5.4, 6.6], "RPBE": [-0.3, 0.97, 4.6, 6.1, 7.1], "bonds_at_the_saddle": "O–H 1.36 Å", "log10_prefactor": 14.6}, {"step": "C* + O* → CO*", "times": "11", "rev-vdW-DF2": [-0.96, 1.84, -6.1, -2.7, -0.3], "r²SCAN+rVV10": [-0.79, 2.03, -8.2, -4.4, -1.8], "optB88-vdW": [-1.0, 1.84, -6.1, -2.7, -0.3], "RPBE": [-1.24, 1.8, -5.7, -2.4, 0.0], "bonds_at_the_saddle": "C–O 1.86 Å", "log10_prefactor": 13.5}, {"step": "CO* + O* → CO2*", "times": "11", "values": "as above"}]}]}, "competing_reactions": {"fastest_steps_of_each_reactant_and_ligand": {"Rh(acac)(cod)*": [{"step": "Rh(acac)(cod)* → Rh(cod)* + acac*", "values": "as above"}, {"step": "Rh(acac)(cod)* → Rh(CH3C(O)CHC(CH2)O)(cod)* + H*", "rev-vdW-DF2": [-0.3, 0.44, 9.5, 10.1, 10.5], "r²SCAN+rVV10": [-0.43, 0.38, 10.1, 10.6, 11.0], "optB88-vdW": [-0.22, 0.55, 8.4, 9.2, 9.8], "RPBE": [-0.17, 0.55, 8.3, 9.1, 9.7], "bonds_at_the_saddle": "C–H 1.40 Å", "log10_prefactor": 14.0}, {"step": "Rh(acac)(cod)* → Rh(cyclo[CH2CH2CHCHCH2CHCHCH])(acac)* + H*", "rev-vdW-DF2": [-0.28, 0.74, 6.5, 7.6, 8.4], "r²SCAN+rVV10": [-0.43, 0.71, 6.8, 7.8, 8.6], "optB88-vdW": [-0.13, 0.89, 4.9, 6.2, 7.2], "RPBE": [0.23, 1.06, 3.1, 4.8, 6.0], "bonds_at_the_saddle": "C–H 1.54 Å", "log10_prefactor": 14.1}, {"step": "Rh(acac)(cod)* → Rh(acac)(cod)(g)", "rev-vdW-DF2": [2.69, 2.69, -8.6, -3.6, -0.1], "r²SCAN+rVV10": [3.38, 3.38, -16.0, -9.6, -5.2], "optB88-vdW": [2.74, 2.74, -9.2, -4.1, -0.5], "RPBE": [-0.5, 0.0, 13.0, 13.1, 13.1], "log10_prefactor": 20.0}], "H2O*": [{"step": "H2O* → H2O(g)", "rev-vdW-DF2": [0.5, 0.5, 10.1, 10.8, 11.3], "r²SCAN+rVV10": [0.64, 0.64, 8.6, 9.6, 10.2], "optB88-vdW": [0.51, 0.51, 10.0, 10.7, 11.2], "RPBE": [0.08, 0.08, 13.0, 13.1, 13.1], "log10_prefactor": 15.2}, {"step": "H2O* + O* → 2 OH*", "values": "as above"}, {"step": "acac* + H2O* → Hacac* + OH*", "rev-vdW-DF2": [0.08, 0.28, 8.1, 8.5, 8.8], "r²SCAN+rVV10": [0.0, 0.24, 8.5, 8.9, 9.1], "optB88-vdW": [0.11, 0.28, 8.1, 8.5, 8.8], "RPBE": [0.3, 0.45, 6.3, 7.0, 7.5], "bonds_at_the_saddle": "O–H 1.45 Å, O–H 1.05 Å", "log10_prefactor": 11.0}], "acac*": [{"step": "acac* → CH3C(O)CHC(CH2)O* + H*", "values": "as above"}, {"step": "acac* + H2O* → Hacac* + OH*", "values": "as above"}], "cod*": [{"step": "cod* → cyclo[CH2CH2CHCHCH2CHCHCH]* + H*", "rev-vdW-DF2": [-0.63, 0.23, 11.5, 11.7, 11.9], "r²SCAN+rVV10": [-0.7, 0.22, 11.5, 11.7, 11.9], "optB88-vdW": [-0.54, 0.31, 10.6, 11.0, 11.3], "RPBE": [-0.46, 0.35, 10.1, 10.6, 11.0], "bonds_at_the_saddle": "C–H 1.33 Å", "log10_prefactor": 13.7}, {"step": "cod* → cod(g)", "rev-vdW-DF2": [2.06, 2.06, -3.5, 0.4, 3.1], "r²SCAN+rVV10": [2.57, 2.57, -9.0, -4.1, -0.8], "optB88-vdW": [1.95, 1.95, -2.3, 1.3, 3.9], "RPBE": [-0.06, 0.0, 13.0, 13.1, 13.1], "log10_prefactor": 18.5}]}, "the_precursor_alone": {"about": "One dose and purge of the precursor on the clean face at 400 °C, in rev-vdW-DF2's simulation.", "gases_given_off_less_taken_up_per_nm2": {"H2(g)": 11, "CO(g)": 3.3, "Rh(acac)(cod)(g)": -1.7}, "left_on_each_nm2": {"CCHCHC*": 2.9, "CCHCHCHC*": 1.4}, "one_of_its_routes": "Rh(acac)(cod)(g) → Rh(s) + CCHCHCHC* + 3/2 CCHCHC* + 2 CO(g) + 13/2 H2(g)", "steps": [{"step": "Rh(acac)(cod)(g) → Rh(acac)(cod)*", "values": "as above"}, {"step": "Rh(acac)(cod)* → Rh(cod)* + acac*", "values": "as above"}, {"step": "Rh(cod)* → Rh(cyclo[CH2CH2CHCHCH2CHCHCH])* + H*", "values": "as above"}, {"step": "Rh(cyclo[CH2CH2CHCHCH2CHCHCH])* → Rh* + cyclo[CH2CH2CHCHCH2CHCHCH]*", "values": "as above"}, {"step": "cyclo[CH2CH2CHCHCH2CHCHCH]* → cyclo[CH2CHCHCHCH2CHCHCH]* + H*", "values": "as above"}, {"step": "cyclo[CH2CHCHCHCH2CHCHCH]* → cyclo[CCHCH2CHCHCHCH2CH]* + H*", "values": "as above"}, {"step": "cyclo[CCHCH2CHCHCHCH2CH]* → cyclo[CCCH2CHCHCHCH2CH]* + H*", "values": "as above"}, {"step": "cyclo[CCCH2CHCHCHCH2CH]* → cyclo[CCCH2CHCHCCH2CH]* + H*", "values": "as above"}, {"step": "cyclo[CCCH2CHCHCCH2CH]* → cyclo[CCCH2CHCHCCHCH]* + H*", "values": "as above"}, {"step": "cyclo[CCCH2CHCHCCHCH]* → cyclo[CCCHCHCCHCHCH]* + H*", "values": "as above"}, {"step": "cyclo[CCCHCHCCHCHCH]* → CCHCHCHCCHCHC*", "values": "as above"}, {"step": "acac* → CH3C(O)CHC(CH2)O* + H*", "values": "as above"}, {"step": "CH3C(O)CHC(CH2)O* → CH2C(O)CHC(CH2)O* + H*", "values": "as above"}, {"step": "CH2C(O)CHC(CH2)O* → CH2C(O)CHC(CH)O* + H*", "values": "as above"}, {"step": "CH2C(O)CHC(CH)O* → CH2C(O)CHCO* + CH*", "values": "as above"}, {"step": "CCHCHCHCCHCHC* → CCHCHCHC* + CHCHC*", "values": "as above"}, {"step": "CH2C(O)CHCO* → CH2C(CH)O* + CO*", "values": "as above"}, {"step": "CH2C(CH)O* → CH2C(C)O* + H*", "values": "as above"}, {"step": "CH2C(C)O* → CH2CO* + C*", "values": "as above"}, {"step": "CH2CO* → CHCO* + H*", "values": "as above"}, {"step": "CHCO* → CO* + CH*", "values": "as above"}, {"step": "CO* → CO(g)", "times": "2", "rev-vdW-DF2": [2.1, 2.1, -5.7, -1.9, 0.7], "r²SCAN+rVV10": [2.3, 2.3, -7.8, -3.7, -0.8], "optB88-vdW": [2.0, 2.0, -4.6, -1.0, 1.5], "RPBE": [1.58, 1.58, -0.2, 2.7, 4.6], "log10_prefactor": 16.6}, {"step": "2 CH* → C2H2*", "times": "1/2", "values": "as above"}, {"step": "C2H2* → CHC* + H*", "times": "1/2", "values": "as above"}, {"step": "CHC* + CH* → CHCHC*", "times": "1/2", "values": "as above"}, {"step": "CHCHC* + CH* → CHCHCHC*", "times": "1/2", "values": "as above"}, {"step": "CHCHCHC* → CCHCHC* + H*", "times": "1/2", "values": "as above"}, {"step": "CHCHC* + C* → CCHCHC*", "values": "as above"}, {"step": "2 H* → H2*, with no saddle by assumption", "times": "13/2", "values": "as above"}, {"step": "H2* → H2(g)", "times": "13/2", "values": "as above"}, {"step": "Rh* → Rh(s)", "values": "as above"}]}, "by_thermodynamics": {"about": "Each reactant's most favourable overall reaction by itself or with the film, whatever its rate, among the calculated solids and this network's gases, by rev-vdW-DF2's free energy at 300 °C.", "Rh(acac)(cod)": {"reaction": "Rh(acac)(cod)(g) → Rh(s) + 29/4 C(s) + CO2(g) + 19/4 CH4(g)", "electronic energy, and free energy at 200, 300 and 400 °C with each gas at 1 bar, in eV": {"rev-vdW-DF2": [-4.42, -7.87, -8.51, -9.13], "r²SCAN+rVV10": [-4.42, -7.87, -8.51, -9.14], "optB88-vdW": [-4.48, -7.93, -8.57, -9.19], "RPBE": [-4.36, -7.81, -8.45, -9.07]}, "agreement": "The functionals agree on the sign at 300 °C, where they differ by up to 0.12 eV, or 1% of its mean size."}, "H2O": "none"}, "decomposition_in_the_gas": {"method": "Single points in Gaussian bases in our DFT code, on PBE0-D3(BJ) structures, for the single steps that a search with the learned potential OrbMol-v2 found likeliest. Saddles have transition-state theory's rates, and bonds that break without one a ceiling, from rejoining at every collision. The rates are for 10 Pa of the vapour in 100 Pa of N2, and are forward ones alone, so less is lost where the products rejoin. Surfaces, chains and routes of several steps aren't counted, and can be far faster. Against 5 measured rates of silanes' and aluminium alkyls' eliminations at high pressure, the rates were off by a mean factor of 18.1 in ωB97M-V, 19.8 in PBE0-D3(BJ) and 86.0 in r²SCAN-D4. As free-energy barriers, in ωB97M-V, 8 differences between them of over 0.2 eV (0.68 on average) were 29% off, and 100% had the right sign. So ωB97M-V missed our pass mark (tenfold, with differences under 50% off and 85% right in sign). No transition metal's rate was checked, nor the slowing at low pressure. These rates aren't in the simulation.", "Rh(acac)(cod)": {"fastest_at_400_°C": "Rh(acac)(cod) → Rh(CH3)(cod) + CH3C(O)CHCO", "doubts": ["A cyclic diene can pass its hydrogens to the metal and on to another ligand, or lose them as H2, in several steps, which the total lacks."], "log10 of a ceiling on the calculated channels' forward rate per second at 200, 300 and 400 °C": {"ωB97M-V": [-12.1, -6.2, -2.0], "PBE0-D3(BJ)": [-12.2, -6.2, -2.1], "r²SCAN-D4": [-12.0, -6.1, -1.9], "ωB97M(2)": [-13.1, -7.0, -2.7], "CCSD(T)": [-12.6, -6.6, -2.4]}}, "H2O": {"fastest_at_400_°C": "H2O → OH + H", "log10 of a ceiling on the calculated channels' forward rate per second at 200, 300 and 400 °C": {"ωB97M-V": [-45.4, -36.0, -29.4], "PBE0-D3(BJ)": [-44.1, -35.0, -28.5], "r²SCAN-D4": [-44.1, -34.9, -28.5], "ωB97M(2)": [-45.7, -36.3, -29.6], "CCSD(T)": [-45.7, -36.3, -29.6]}}}}, "simulated_growth": {"about": "Simulated every 25 °C. Growth is the metal's atoms a nm² in the last cycle, and counts from 0.15. It's unlimited, as in chemical vapour deposition, if it's over 30 or if a dose of the precursor by itself still deposits over a quarter as much after 200 to 1,900 s of it, on the shared steps, which lack any traps or routes that this cycle's add. That deposit may then still be changing, by tenfold or more. What one reactant deposits otherwise is named at about that share, and etching is a net loss of the metal. Such rates assume an endless supply of gas. Self-limited growth needn't be saturated, since the cycle may clear the residues that stop a reactant by itself. A window is where growth is self-limited, the metal's share of the deposit is within 9 at.% of the film's, the precursor doesn't go on depositing with its residues, and no foreign solid is named. One is named only if it's favoured at the end of every dose (in unlimited growth, of the precursor's), among the elements and the incomplete set of compounds, nearly all binary, that were calculated. The face also has to hold over one atom a nm² of each of its foreign elements, even if only in whole ligands, so a solid may be favoured within a window too. Of several, the one that gains most for each of its atoms is named, though another may be more stable. Where the cycles swing, and no solid passes that test in all of them, one that passes it in over half of them is named. Wherever growth passed those tests as self-limited, up to five cycles were also run with the precursor's dose 100 times as long, and likewise with that of any co-reactant with Al or Zn. The precursor's part of a deposit is its metal, and that co-reactant's is all the rest. Unless that part was then under 4.5 atoms a nm², or under 7.5 times the usual growth, whole runs followed with the dose 10 and 100 times as long, and one that swings gives its mean. A rise from one length to the next is steep if each usual dose's length adds over 0.15 atoms a nm², and over a quarter of the usual growth. Growth doesn't count as self-limited where that part passes 45 atoms a nm² (80 for the precursor on a metal, with a co-reactant of Si or B, or with one of Al or Zn where the precursor alone deposits under 0.15) with or after a steep rise, even if it then levels off. Where the hundredfold dose gave under 45, but over 13.5 and over 22.5 times the usual growth, a dose 1,000 times as long was run too, which counts only if its own rise is steep. All those runs start from the clean face, which a longer dose can poison sooner, so a rise can be missed. The amounts are given up to 400 °C, and not for the further runs. All four functionals put every checked deposition from a halide, a carbonyl or RuO4 too far uphill, by about half of its enthalpy's mean size, so a lack of growth, or etching, may be false even where they agree.", "doubt": "The precursor's carbon has no sink in the model's main runs, so any that stays shuts the face, and limits the growth by assumption. A lack of deposition by the precursor alone, or a window's upper end, is therefore no sign that it's stable. In the other limit, if its carbon can also become graphite with no barrier, which may be too easy, the precursor alone first goes on depositing at 375 °C in rev-vdW-DF2. Only bare C atoms and chains become graphite, so any other fragments can jam the face, and delay that by over 100 K. At 350 to 400 °C in optB88-vdW the cycles don't settle, but swing, and their mean is given. Such swings need the model's uniform layer, and may not be real. Whether rev-vdW-DF2 has a window rests on which adsorbates are assumed to crowd each other.", "rev-vdW-DF2": {"outcomes": {"50 to 300 °C": "no growth of Rh, with solid C favoured", "325 °C": "self-limited growth, with solid C favoured", "350 to 650 °C": "self-limited growth"}, "°C": [100, 150, 200, 250, 300, 350, 400], "Rh in a cycle": [0, 0, 0, 0, 0, 1.6, 1.7], "Rh from the precursor alone, with no sink for its carbon": [0, 0, 0, 0, 0, 0, 0], "Rh from the precursor alone, if its residues can form solids, and its carbon graphite, with no barrier": [0, 0, 0, 0, 0, 0, 2.6], "C left in broken ligands by its first dose": [12, 18, 19, 18, 18, 18, 18], "at_300_°C_where_the_cycles_give_no_growth": {"left_on_each_nm2": {"O*": 8.0, "CCHCHC*": 4.3, "CCHCHCHC*": 0.1}, "most_limiting_step": "C* + O* → CO*, in the dose and purge of H2O. Its barrier on the bare face is 1.84 eV. Made ten times faster both ways, it raises the growth a few cycles later from 0.0021 to 0.016, the most of 43 tried that pile up no residue. Over the last 20 of 200 more cycles the mean growth is 0.016 with that haste, and 0.0023 without."}}, "r²SCAN+rVV10": {"outcomes": {"50 to 350 °C": "no growth of Rh, with solid C favoured", "375 to 650 °C": "self-limited growth"}, "°C": [100, 150, 200, 250, 300, 350, 400], "Rh in a cycle": [0, 0, 0, 0, 0, 0.027, 1.7], "Rh from the precursor alone, with no sink for its carbon": [0, 0, 0, 0, 0, 0, 0], "Rh from the precursor alone, if its residues can form solids, and its carbon graphite, with no barrier": [0.0059, 0, 0, 0, 0, 0, 2.4], "C left in broken ligands by its first dose": [17, 18, 18, 18, 18, 18, 18], "at_350_°C_where_the_cycles_give_no_growth": {"left_on_each_nm2": {"O*": 7.8, "CCHCHC*": 3.2, "CCHCHCHC*": 0.98}, "most_limiting_step": "CCHCHC* → CHCHC* + C*, in the dose and purge of H2O. Its barrier on the bare face is 1.54 eV. Made ten times faster both ways, it raises the growth a few cycles later from 0.027 to 0.12, the most of 18 tried that pile up no residue. Over the last 20 of 200 more cycles the mean growth is 0.069 with that haste, and 0.026 without."}}, "optB88-vdW": {"outcomes": {"50 to 350 °C": "no growth of Rh, with solid C favoured", "375 °C": "self-limited growth, with solid C favoured", "400 to 650 °C": "self-limited growth"}, "°C": [100, 150, 200, 250, 300, 350, 400], "Rh in a cycle": [0, 0, 0, 0, 0, 0.039, 0.86], "Rh from the precursor alone, with no sink for its carbon": [0.018, 0, 0, 0, 0, 0, 0], "Rh from the precursor alone, if its residues can form solids, and its carbon graphite, with no barrier": [0.021, 0, 0, 0, 0, 0, 0], "where_the_layer_swings_from_cycle_to_cycle_so_that_the_last_ones'_mean_is_given": "350 to 400 °C", "C left in broken ligands by its first dose": [14, 17, 22, 21, 20, 20, 19], "at_350_°C_where_the_cycles_give_no_growth": {"left_on_each_nm2": {"O*": 8.0, "CCHCHC*": 3.0, "CCHCHCHC*": 0.55, "CCHCHCHCCHCHC*": 0.5}}}, "RPBE": {"outcomes": {"50 to 650 °C": "no growth of Rh"}, "°C": [100, 150, 200, 250, 300, 350, 400], "Rh in a cycle": [0, 0, 0, 0, 0, 0, 0], "Rh from the precursor alone, with no sink for its carbon": [0, 0, 0, 0, 0, 0, 0], "Rh from the precursor alone, if its residues can form solids, and its carbon graphite, with no barrier": [0, 0, 0, 0, 0, 0, 0], "C left in broken ligands by its first dose": [0, 0, 0, 0, 0, 0, 0], "at_400_°C_where_the_cycles_give_no_growth": {"left_on_each_nm2": {"O*": 6.8}, "most_limiting_step": "Rh(acac)(cod)* → Rh(cod)* + acac*, in the dose and purge of Rh(acac)(cod). Its barrier on the bare face is 0.08 eV. Made ten times faster both ways, it raises the growth a few cycles later from 1.2e-06 to 2.1e-06, the most of 6 tried that pile up no residue. Over the last 20 of 200 more cycles the mean growth is 2.3e-06 with that haste, and 1.2e-06 without."}}, "rev-vdW-DF2, if every adsorbate crowds every other": {"50 to 400 °C": "no growth of Rh, with solid C favoured", "425 °C": "self-limited growth, with solid C favoured", "450 to 475 °C": "no growth of Rh, with solid C favoured", "500 to 525 °C": "self-limited growth, with solid C favoured", "550 to 650 °C": "self-limited growth"}}, "one_simulated_cycle": {"about": "Cycle 3 of rev-vdW-DF2's simulation at 375 °C, on each nm². Only the largest amounts are given.", "doses": [{"dose": "Rh(acac)(cod)", "gases_given_off_less_taken_up": {"H2(g)": 9.5, "CO2(g)": 2.9, "Rh(acac)(cod)(g)": -1.7, "H2O(g)": 1.4, "CO(g)": 0.55}, "left_after_its_purge": {"O*": 3.6, "CCHCHC*": 2.9, "CCHCHCHC*": 1.4}}, {"dose": "H2O", "gases_given_off_less_taken_up": {"H2(g)": 46, "H2O(g)": -41, "CO2(g)": 18, "CO(g)": 0.058}, "left_after_its_purge": {"O*": 8.0}}]}, "simulated_window_up_to_400_°C": {"rev-vdW-DF2": "350 to 400 °C", "r²SCAN+rVV10": "375 to 400 °C", "optB88-vdW": "400 °C", "RPBE": "none", "agreement": "The functionals disagree on whether there is one.", "rev-vdW-DF2, if every adsorbate crowds every other": "none", "what the precursor's own deposition leaves of each window if its carbon can also become graphite with no barrier": {"rev-vdW-DF2": "350 °C", "r²SCAN+rVV10": "375 °C", "optB88-vdW": "400 °C"}, "caveat": "Within rev-vdW-DF2's window, a long dose of the precursor by itself favours solid C. It might go on decomposing on that solid, which the model can't show, so a real window may end far lower.", "solids_within_a_cycle": "At 375 °C rev-vdW-DF2 favours solid C after Rh(acac)(cod), by 0.82 eV an atom. The model keeps such atoms on top, for another dose to remove, so a real film may be less pure, or that solid.", "self-limited growth, without the window's other conditions": {"rev-vdW-DF2": "325 to 400 °C", "r²SCAN+rVV10": "375 to 400 °C", "optB88-vdW": "375 to 400 °C", "RPBE": "none"}}}